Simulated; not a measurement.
{"property": "adsorption energy", "adsorbate": "SnCl4", "adsorbate_name": "tin tetrachloride", "adsorbate_formula": "Cl4Sn", "surface": "bare Mo(110)", "series": ["Adsorption of the compounds MCl4 on bare Mo(110), changing the central atom M", "Adsorption of SnCl4 on the close-packed faces of bare metals, changing the metal", "Adsorption of SnCl4 on the metals, nitrides and oxides that meet in selective deposition, changing the surface"], "definition": "The energy of the slab with one adsorbate, less those of the relaxed clean slab and the free adsorbate, so that a negative one means binding. It has no zero-point, thermal or spin–orbit term.", "method": "Plane-wave PAW DFT, with a dipole correction and Gaussian smearing of 0.2 eV, extrapolated to none. r²SCAN+rVV10 relaxed the slabs at a cutoff of 570 eV with a Γ-centred 3×3 mesh. rev-vdW-DF2 and vdW-DF2 each relaxed the lowest structure and its references again, with no search of its own (so a looser form may be lower in it) and with the slab scaled to its own lattice, at 510 eV (570 for vdW-DF2). The free adsorbate is in a box, at Γ with 0.01 eV of smearing. The DFT code's cutoffs are the middle of a smooth edge, and its single points have its search for lower electronic states. The slab's runs have no spin.", "slab": "The slab was cut from the bulk crystal, with 4 atomic layers. The lowest 2 are held at the bulk's places. Its cell has 64 Mo, and one adsorbate on one side, which is 0.89 per nm².", "search": "The learned potential PET-MAD with D3 and another learned potential proposed poses from 208 starts and 48 further moves. DFT took a few steps in 7 trials, and went on to relax 3. The search was for the whole molecule, and didn't look for its reactions, whose products may lie much lower. Starts were put in contact, so a barrier may lie between the gas and a structure here.", "known_errors": "Against 21 measured energies of atoms, CH₃, CO and NO on late transition metals, most at a higher coverage than ours, r²SCAN+rVV10 failed our check. It missed them by 0.55 eV on average (23% of their mean), always binding too strongly, and changes between like cases by 0.14 eV (38%). The other methods' errors in the energies were 20% in rev-vdW-DF2, 8% in vdW-DF2 and 8% in RPBE. For CO and NO alone r²SCAN+rVV10's error was 51%, and it put CO on another site on 4 of 5 metals where it is measured on top. None of those adsorbates had Cl or Sn. Against the RPA on its own structures, on Cu, Ru, Mo and TiN, r²SCAN+rVV10 bound molecules more strongly by 0.42 eV on average (44%, in 38 cases), and atoms and radicals by 0.45 eV (12%, in 17). rev-vdW-DF2 did so by 21% and 13%. In 70 random cases, two searches that were at least as thorough as this one differed by over 0.05 eV in five (by up to 1.2 eV, or about 50%), and in a sixth only one of them found a minimum with the molecule whole. So a lower structure is missed in a few per cent or more. In 25 cases, 1.3 to 2 times the area moved the energy by 0.02 eV on average (1%), and 0.19 at most. On ten metallic faces two more held layers moved CO's and O's energies by 0.06 eV on average (2%), and by 0.13 at most.", "outcome": "No start stayed whole when DFT relaxed it, even one that began with no bond to the surface, so there is no value for the whole adsorbate. The rest is for the lowest product of those starts or of the same at other sites, which needn't be the lowest that there is.", "energy_of_that_product_eV": {"r²SCAN+rVV10": -8.79, "rev-vdW-DF2": -8.36, "vdW-DF2": -6.94}, "agreement": "The 3 functionals agree on the sign. They span 1.85 eV, or 21% of r²SCAN+rVV10's value.", "in_r²SCAN+rVV10": {"geometry": {"about": "A bond here is a distance within 0.4 Å of the sum of two covalent radii, or 0.3 Å with H.", "binding": "It is split into Sn (bonded to the surface's Mo) and 4 × Cl (bonded to the surface's Mo). Within the adsorbate 4 Sn–Cl bonds opened.", "bonds_to_the_surface": {"adsorbate Sn (which had bonds to 4 Cl) to surface Mo": {"ang": [2.72, 2.81, 2.99, 3.1], "bond_index_ICOBI": [0.63, 0.56, 0.44, 0.36]}, "adsorbate Cl (which had bonds to 1 Sn) to surface Mo": {"ang": [2.48, 2.49, 2.52, 2.53, 2.54, 2.54, 2.55, 2.55, 2.56, 2.58, 2.59, 2.62], "bond_index_ICOBI": [0.34, 0.34, 0.31, 0.3, 0.3, 0.3, 0.29, 0.29, 0.28, 0.27, 0.27, 0.24]}}, "height_of_its_lowest_Cl_over_the_outermost_Mo_ang": 1.91, "largest_move_in_the_slab_but_for_H_ang": {"Mo": 0.16}, "shortest_distance_to_its_periodic_images_ang": 3.85}, "rVV10's_term_within_the_whole_eV": -0.87, "bader_charges_e": {"net_on_the_adsorbate's_atoms": -2.58, "at_its_closest_bonds_before_and_after": {"adsorbate Cl (which had bonds to 1 Sn)": [-0.52, -0.64], "adsorbate Sn (which had bonds to 4 Cl)": [2.08, -0.01], "surface Mo": [-0.06, -0.05]}}, "dipole_of_the_free_adsorbate_debye": 0.0, "work_function_clean_and_covered_eV": [4.74, 4.6], "d_band_centre_of_the_clean_site_from_the_fermi_level_eV": {"Mo": -0.22}, "other_relaxed_structures": [{"binding": "It is split into Sn (bonded to the surface's Mo) and 4 × Cl (bonded to the surface's Mo). Within the adsorbate 4 Sn–Cl bonds opened.", "energy_from_the_same_zero_eV": -8.07}], "structure": {"about": "In Å, from the slab's nearest atom, with z along the outward normal.", "cell_ang": [[10.891, 0.0, 0.0], [-3.63, 10.268, 0.0], [0.0, 0.0, 28.0]], "adsorbate": ["Sn 0.00 -4.11 2.25", "Cl -3.13 -1.69 1.91", "Cl 1.34 -0.80 1.92", "Cl -3.90 -6.92 1.94", "Cl 3.21 -6.19 1.94"], "nearest_atoms_of_the_slab": ["Mo 0.00 0.00 0.00", "Mo -2.59 -7.83 0.02", "Mo 2.81 -0.13 -0.01", "Mo 1.82 -5.15 0.11", "Mo -4.47 -2.69 0.01", "Mo 2.83 -7.78 -0.01", "Mo -2.66 -0.09 -0.01", "Mo -1.69 -2.70 0.07", "Mo 4.54 -5.18 0.00", "Mo -5.34 -7.78 -0.03", "Mo -3.63 -5.22 0.00", "Mo 0.99 -2.62 0.07", "Mo -0.88 -5.27 -0.05", "Mo -5.47 -0.06 0.00", "Mo 3.78 -2.69 -0.04"]}}, "as_the_other_functionals_relaxed_it": {"rev-vdW-DF2": {"lattice_longer_by_percent": 0.1, "bond_from_its_Sn_to_Mo_ang": 2.75}, "vdW-DF2": {"lattice_longer_by_percent": 2.7, "bond_from_its_Sn_to_Mo_ang": 2.83}}, "orbital_levels_from_the_vacuum_eV": {"about": "An empty level within 1.2 eV of the vacuum is left out.", "r²SCAN+rVV10": {"free_adsorbate": {"highest_filled": -8.68, "lowest_empty": -3.93}}}, "runs_below": "They are those on the slab with its adsorbate, and any that ran out of memory. The references' had like inputs, and are left out with their warnings. The first steps were stopped after six on purpose, which the DFT code can call a failure.", "run_times": ["relaxations with a learned potential, and not DFT (69 atoms): 29 s on one shared H100.", "search for poses with the learned potential PET-MAD-S 1.6.0 and D3 (69 atoms): 610 s on 16 vCPUs (AMD EPYC).", "r²SCAN+rVV10 first steps from several poses in the DFT code, 2 runs (69 atoms): 566 to 2,532 s each on 8 vCPUs (AMD EPYC, Intel Xeon).", "r²SCAN+rVV10 relaxation, 2 runs (69 atoms): 464 to 1,582 s each on 8 vCPUs (AMD EPYC, Intel Xeon).", "run in the DFT code that needed more memory, 2 runs: 310 to 492 s each on 8 vCPUs (AMD EPYC).", "r²SCAN+rVV10 single point (69 atoms): 1,259 s on 16 vCPUs (AMD EPYC).", "r²SCAN+rVV10 single point (69 atoms): 1,380 s on 8 vCPUs (Intel Xeon).", "rev-vdW-DF2 relaxation (69 atoms): 373 s on 8 vCPUs (Intel Xeon).", "rev-vdW-DF2 single point (69 atoms): 100 s on 8 vCPUs (AMD EPYC).", "vdW-DF2 relaxation (69 atoms): 257 s on 8 vCPUs (AMD EPYC).", "vdW-DF2 single point (69 atoms): 88 s on 16 vCPUs (Intel Xeon)."]}